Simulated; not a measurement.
{"formula": "Ni2Pd6Cu", "space_group": "Fmmm", "property": "Bader charges", "method": {"name": "r²SCAN, with Bader's analysis of the density", "program": "our DFT code", "known_error": "In our tests on over 100 crystals, our DFT code's and VASP's mean charges of an element differed by 0.01 e in the median, and by about 0.3 e at most, in perchlorates, where our DFT code's match a calculation with all the electrons."}, "notes": ["A Bader charge is not an oxidation state: in a salt it's usually smaller, and in an alloy it also counts how the atoms share the space.", "Our own script averages the atoms' charges, and gives any maximum of the density on a bond between two like atoms of a non-metal or metalloid to those atoms.", "Electrons between the atoms, as in an electride, count as an atom's unless the density has a maximum there.", "The remaining notes are on the crystal's structure and ground state.", "r²SCAN can give a metal moments that are too large, or that the real one lacks, and can choose the wrong order."], "caution": "The crystal's structure or ground state is in some doubt; see the notes after the results.", "values": {"mean_charges_e": {"Ni": 0.35, "Pd": -0.16, "Cu": 0.27}, "mean_basin_volumes_Å3": {"Ni": 10.7, "Pd": 15.3, "Cu": 10.7}}, "structure": {"cell": {"a": 3.901, "b": 10.882, "c": 11.674}, "sites": [["Ni", "8i", 0, 0, 0.3335], ["Pd", "8h", 0, 0.3423, 0], ["Pd", "16m", 0, 0.1571, 0.1671], ["Cu", "4a", 0, 0, 0]], "relaxed_in": "r²SCAN", "starting_structure": "a calculated one from the Alexandria database"}, "ground_state": {"method": "r²SCAN", "program": "our DFT code", "energy_above_hull_meV_per_atom": 7, "magnetic_order": "ferromagnetic", "kind_of_order_is_decided_in_this_method": false}, "notes_on_the_results": {"notes": ["The remaining notes are on the crystal's structure and ground state.", "A distortion to a lower symmetry shifts atoms by up to 0.01 Å, which is averaged out in the structure that is given."]}, "run_times": {"this_property": ["Our DFT code, r²SCAN single point with Bader charges (36 atoms, 324 k-points, spin-polarised): 5.8 min on 16 vCPUs (AMD EPYC)."]}}